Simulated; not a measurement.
{"formula": "C7H6CuIN4", "space_group": "C2", "property": "refractive index and optical absorption", "method": {"name": "r²SCAN+rVV10 by independent particles, moved to HSE06's gap, without excitons, local fields, phonons or spin–orbit coupling", "program": "dft", "known_error": "In our tests on 54 crystals with direct gaps over 1.2 eV, it missed the refractive index measured below the gap by 3% on average, while Abbe numbers were about a quarter too high, and absorption near the edge was often only half the measured."}, "notes": ["Local fields would lower the index and the absorption most for light polarised perpendicular to its chains. If p, d or f levels of I form a band edge, spin–orbit coupling mixes them, which can brighten a weak or forbidden transition, though not one that parity forbids.", "The onsets share the error of HSE06's gap. In our tests on 80 compounds of Cu or Ag, HSE06 missed the measured gap by 0.35 eV on average, and was usually too narrow.", "Coordinates of k are in the reciprocal axes of the conventional cell.", "The remaining notes are on the crystal's structure and ground state.", "r²SCAN binds monovalent Cu in halides too weakly against divalent Cu and the metal, by 0.3 to 0.5 eV for each Cu atom in our tests against measurement. So it makes the real CuCl, CuBr and CuI unstable, and halides with less Cu too stable.", "r²SCAN+rVV10 puts Cu's and Ag's filled d levels too high, so such a compound's gap is typically 0.6 to 1.1 eV too narrow, and can close."], "caution": "Some of these results are doubtful; see the notes after them.", "structure": {"cell": {"a": 20.887, "b": 6.067, "c": 7.303, "beta": 102.88}, "sites": [["Cu", "2a", 0, 0.003, 0], ["Cu", "2b", 0, 0.0844, 0.5], ["C", "4c", 0.0914, 0.4257, 0.4123], ["C", "4c", 0.0981, 0.3479, 0.1276], ["C", "4c", 0.1641, 0.8518, 0.3756], ["C", "4c", 0.1664, 0.6623, 0.2712], ["C", "4c", 0.2105, 0.013, 0.3671], ["C", "4c", 0.2446, 0.4789, 0.7446], ["C", "4c", 0.2472, 0.2813, 0.8425], ["N", "4c", 0.0542, 0.253, 0.3587], ["N", "4c", 0.0581, 0.2051, 0.1765], ["N", "4c", 0.1203, 0.4902, 0.2714], ["N", "4c", 0.2092, 0.623, 0.1657], ["H", "4c", 0.0978, 0.5074, 0.5465], ["H", "4c", 0.1109, 0.3575, -0.007], ["H", "4c", 0.1268, 0.8747, 0.4561], ["H", "4c", 0.2107, 0.1649, 0.4454], ["H", "4c", 0.2086, 0.6034, 0.7584], ["H", "4c", 0.2133, 0.2481, 0.932], ["I", "4c", 0.0655, 0.8283, 0.7791]], "relaxed_in": "r²SCAN+rVV10", "starting_structure": "a measured one from the Crystallography Open Database"}, "values": {"refractive_index_at_long_wavelengths": 1.88, "electronic_permittivity": 3.53, "refractive_index_at_589_nm": 1.95, "refractive_index_at_589_nm_by_polarisation": {"at 47° from c": 1.82, "along b": 1.98, "at 34° from a": 2.03}, "birefringence_at_long_wavelengths": 0.197, "birefringence_at_589_nm": 0.209, "abbe_number": 13, "onset_of_direct_absorption_at_1_per_μm_eV": 2.97, "onset_above_band_gap_eV": 0.11, "onset_of_direct_absorption_at_10_per_μm_eV": 3.04, "direct_absorption_at_589_nm_per_μm": 0, "efficiency_of_an_ideal_solar_cell_0.5_μm_thick_by_direct_absorption_percent": 4.7}, "ground_state": {"method": "r²SCAN+rVV10", "program": "dft", "energy_above_hull_meV_per_atom": 243, "magnetic_order": "none"}, "notes_on_the_results": {"notes": ["Every transition is moved up by 1.22 eV, which makes the least direct gap 2.97 eV, as in HSE06. The band gap in HSE06 is 2.87 eV, and without phonons nothing is absorbed between the two.", "The transition across r²SCAN+rVV10's least direct gap, at the zone-boundary point k = (0.5, 0.5, 0), is weak: its Kane energy 2|p|²/m is 0.06 eV, as a mean over polarisations. That is summed over the 2 transitions within about 0.03 eV of the lowest. The first transition at that point whose mean Kane energy is 1 eV or more lies 2.80 eV higher. But absorption is strong just above that gap, so the transition across the least direct gap doesn't describe the edge.", "Up to 10 eV, the mean ε₂, smoothed, has 7 peaks, of which the lowest in energy and the most prominent are 0.86 at 3.1 eV, 4.6 at 5.8 eV, 4.0 at 7.0 eV and 3.6 at 8.4 eV.", "Sunlight (AM1.5G) offers 2.6 mA/cm² above the band gap of 2.87 eV, of which a film 500 nm thick on a mirror, with no reflection at its front, absorbs 2.0 by direct transitions. With only the radiative loss of a perfect absorber with that gap, a film's efficiency would be 4.7%.", "Spin–orbit coupling, which is left out, narrows the least direct gap by 0.07 eV, and may move the onsets by as much."]}, "run_times": {"this_property": ["HSE06 single point with band energies (38 atoms, 30 k-points, bands at 4 k-points): 70 s on 16 vCPUs (AMD EPYC).", "r²SCAN+rVV10 single point with independent-particle optics, 2 runs (38 atoms, 36 k-points): 40 s (1 k-point for the optics, 52 empty bands) and 5.5 min (102 empty bands) on 16 vCPUs (AMD EPYC).", "Together these used 1.9 vCPU-hours."]}}